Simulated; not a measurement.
{"formula": "Ca2CuZn", "space_group": "R3m", "property": "orbital make-up of the electronic states", "method": {"name": "r²SCAN+rVV10, with Löwdin's projections of the states", "program": "our DFT code", "known_error": "In our tests on 61 crystals, our DFT code and VASP agreed within 0.05 eV on a centre and 1 point on a share nine times in ten, but another choice of orbitals often changes a share by 10 to 60% of itself, and typically moves a centre by 0.1 eV, or by 0.3 for an early metal's d and 0.7 for a metal's p."}, "notes": ["Our DFT code projects the states on free atoms' orbitals, made orthogonal by Löwdin's method, and our own script averages over energy, so counts and shares are approximate.", "A shell's centre is the mean energy of the middle 80% of its filled states, over all its element's atoms, and its marks are the means around their 10% and 90% points. Its count includes its share of the bonds, so a formally empty shell has one too.", "In our tests against measurement (in arXiv:1505.05245 and arXiv:2007.11150), r²SCAN put the d states of Zn and Cd 1.6 to 3.2 eV too high.", "Energies are from the Fermi level, and states are counted down to −12 eV, or −17 for Zn 3d. A shell may have gaps between its marks, so its centre is a mean and needn't be a level. Weight in a distant band can pull a mark far out, and the centre too.", "Densities of states are of both spins, and are converged to about 5%, except beside narrow peaks and in dips. Those at the Fermi level are averaged over about 0.1 eV, so beside a steep edge they take in its tail.", "The empty d shell of Ca is projected on for the shares, and not for the counts.", "The d shell of Ca is wide enough to take in part of the neighbours' states, so its weight at the Fermi level can be too high."], "caution": "Some of these results are doubtful; see the notes after them.", "values": {"filled_shells": {"Cu 3d": {"electrons_per_atom": 9.9, "centre_eV": -3.2, "lower_mark_eV": -3.6, "upper_mark_eV": -2.9}, "Zn 3d": {"electrons_per_atom": 10.0, "centre_eV": -7.48, "lower_mark_eV": -7.6, "upper_mark_eV": -7.4}}, "states_at_the_fermi_level_per_eV_per_atom": 0.58, "mean_states_per_eV_per_atom_in_ranges_from_the_fermi_level": {"−1.5 to 0 eV": 0.49, "−0.3 to 0 eV": 0.6, "0 to 0.3 eV": 0.7, "0 to 1.5 eV": 0.8}, "shares_at_the_fermi_level_percent": {"Ca 3d": 45, "Cu 3d": 3, "the rest": 52}, "states_at_the_fermi_level_per_eV_per_atom_of_its_element": {"Ca 3d": 0.53, "Cu 3d": 0.061, "Zn 3d": 0.006}}, "structure": {"cell": {"a": 4.213, "c": 21.351}, "sites": [["Ca", "3a", 0, 0, 0], ["Ca", "3a", 0, 0, 0.1776], ["Cu", "3a", 0, 0, 0.4217], ["Zn", "3a", 0, 0, 0.7556]], "relaxed_in": "r²SCAN+rVV10", "starting_structure": "a calculated one from the Alexandria database"}, "ground_state": {"method": "r²SCAN+rVV10", "program": "our DFT code", "energy_above_hull_meV_per_atom": 20, "magnetic_order": "none"}, "notes_on_the_results": {"notes": ["Within 1.5 eV of the Fermi level the density of states, per eV and atom and averaged over about 0.1 eV, is highest (1.19) at the upper end of that range. Within 1.5 eV of the Fermi level it is lowest (0.38) at the lower end of that range.", "The rest of the states lies in shells that aren't named, such as most elements' outer s, or in no orbital, as between the atoms. At the Fermi level it is so large that the named shells are a poor description. Most metals' empty p shells aren't projected on, so their neighbours' counts and shares take in part of that weight.", "The remaining notes are on the crystal's structure and ground state.", "Another structure of this formula, one from OQMD in space group Amm2, lies 14 meV per atom below the crystal."]}, "run_times": {"this_property": ["Our DFT code, r²SCAN+rVV10 single point with density of states, 2 runs (4 atoms, 10×10×10 k-mesh, 18×18×18 k-mesh for the density of states): 18 to 45 s each on 16 vCPUs.", "Of these, the runs added for the analysis of the shells (methods run: r²SCAN+rVV10) used 12 vCPU-minutes.", "Of these, the runs added for the analysis of the Fermi level (methods run: r²SCAN+rVV10) used 4.8 vCPU-minutes.", "A calculation may also rest on runs that weren't added for it."]}}